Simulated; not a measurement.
{"formula": "BiGeTe3", "space_group": "P-31m", "property": "point defect", "of": {"defect": "Se on Te's site"}, "method": {"name": "HSE06 supercell at one k-point, with the atoms held where r²SCAN+rVV10 left them after a search in PBEsol, and corrected for its size", "program": "VASP 6.6.1, with our DFT code for the band gap and the permittivities, and pydefect 0.10.1 for the correction"}, "notes": ["An electron that might trap itself beside it wasn't sought. Only the nearest neighbours are listed, so longer bonds may be left out.", "The remaining notes are on the crystal's structure and ground state.", "Without spin–orbit coupling, the gap in r²SCAN+rVV10 of a compound of Pb, Bi or Po can be far wider than the real one, as it is in PbTe and Bi₂Te₃.", "With spin–orbit coupling a gap in r²SCAN+rVV10 is usually too narrow, so it needn't be nearer the real one than the gap without."], "caution": "Some of these results are doubtful; see the notes after them.", "structure": {"cell": {"a": 7.359, "c": 7.258}, "sites": [["Bi", "2c", "1/3", "2/3", 0], ["Ge", "2e", 0, 0, 0.1661], ["Te", "6k", 0.3349, 0, 0.277]], "relaxed_in": "r²SCAN+rVV10", "starting_structure": "a calculated one, made by putting other elements into a structure from the Materials Project or the Crystallography Open Database and relaxing it with the learned potential PET-OMat"}, "values": {"host_band_gap_eV": 0.75, "stable_charges": [0], "transition_levels": []}, "ground_state": {"method": "r²SCAN+rVV10", "program": "our DFT code", "energy_above_hull_meV_per_atom": 0, "magnetic_order": "none"}, "notes_on_the_results": {"notes": ["Charges from +2 to −2 were calculated, in a supercell of 50 atoms whose images lie 10.3 Å apart. There, at one mean-value k-point, away from Γ, VASP relaxed 17 defect structures with PBEsol, and then, with r²SCAN+rVV10, the best at each charge that the defect held. A relaxation stops, often at its first step in the second functional, once it is predicted to gain under 4 meV more in the first or 8 meV in the second, and that gain is counted. One that runs out of steps may have up to 50 meV left. The size correction (after Kumagai and Oba) uses a static permittivity of 11 to 36 by axis, from our DFT code's perturbation theory with r²SCAN. That functional gives this crystal a direct gap of only 0.54 eV, so the permittivity is a rough one, from a coarse k-mesh that avoids the points of high symmetry.", "VASP then ran HSE06 on two of the defect's structures and on the perfect cell, with the atoms held. Those are the states that were stable in r²SCAN or might become so, and the hybrid hasn't tested any other charge. The valence-band top is the perfect cell's highest level, moved by r²SCAN's step from its k-point to the true top, and the gap of 0.7 eV is HSE06's by our DFT code. Spin–orbit coupling is left out, and may narrow that gap by up to about 1 eV.", "The defect is neutral at every Fermi level, with no level found in the gap. No positive state was found to be stable in the gap. No negative state was found to be stable in the gap (though the crossing (0/−2) lies only 0.15 eV inside the conduction band).", "Counting from the valence-band top, the study from r²SCAN+rVV10's energies, in the same gap, has no level in the gap.", "At a charge of 0, it has 1 Ge at 2.39 Å, where Te had 1 Ge at 2.59 Å."], "on_the_method": {"known_error": "This sort of defect wasn't checked systematically, but donors' levels deeper than 0.1 eV were 0.3 eV from measured ones on average, and anion vacancies' 0.5 eV."}}, "run_times": {"this_property": ["Our DFT code, r²SCAN single point, 2 runs (10 atoms): 6 s (36 k-points) and 9 s (5×5×5 k-mesh) on 4 vCPUs (AMD EPYC).", "Our DFT code, r²SCAN single point with band energies (10 atoms, 81 k-points, bands at 66 k-points): 9 s on 16 vCPUs (AMD EPYC).", "Our DFT code, r²SCAN single point with band energies, 2 runs (10 atoms, 81 k-points): 10 s (bands at 22 k-points) and 10 s (bands at 21 k-points) on 4 vCPUs (AMD EPYC).", "Our DFT code, HSE06 single point with band energies (10 atoms, 4×4×4 k-mesh, bands at 1 k-point): 49 s on 16 vCPUs (AMD EPYC).", "Our DFT code, r²SCAN single point with band energies (10 atoms, 4×4×4 k-mesh, bands at 4 k-points): 7 s on 4 vCPUs (Intel Xeon Platinum 8488C).", "Our DFT code, r²SCAN DFPT permittivity and Born charges with their ground state (10 atoms, 3×3×3 k-mesh): 6.8 min on 4 vCPUs (Intel Xeon 6975P-C).", "Our DFT code, r²SCAN DFPT Γ-point phonons with their ground state (10 atoms, 3×3×3 k-mesh): 20 min on 4 vCPUs (AMD EPYC 9R45).", "pydefect, finite-size charge corrections, 16 runs: 2 to 4 s each on 4 vCPUs (AMD EPYC), summing to 40 s.", "Its runs, timed or not, include those on the perfect crystal, and the semilocal search for the defect's structures."]}}